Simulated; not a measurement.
{"formula": "Pb2Ti3O8", "space_group": "C2/m", "property": "lattice thermal conductivity", "of": {"temperature_K": 300}, "method": {"name": "the phonons' Boltzmann equation with three-phonon, four-phonon and isotope scattering, and wave-like tunnelling between branches, on forces from r²SCAN+rVV10", "program": "The DFT code, phono3py 4.13 and FourPhonon 1.3, with our own scripts for the force constants", "known_error": "Our test against measurement left out runs that failed such a check."}, "notes": ["The crystal is taken as perfectly ordered, and any mixing of its elements on one kind of site, as in a solid solution, would usually lower the conductivity, and greatly if their masses differ widely.", "An element's sites are numbered in the order in which the structure lists them.", "Wavevectors q are in the reciprocal axes of the conventional cell.", "The vibrations are calculated without spin–orbit coupling, which can shift them with such heavy atoms.", "The remaining notes are on the crystal's structure and ground state.", "The gap in r²SCAN+rVV10 is typically 20 to 30% too narrow, by our tests."], "caution": "Some of these results are doubtful; see the notes after them.", "structure": {"cell": {"a": 12.214, "b": 5.999, "c": 5.133, "beta": 109.71}, "sites": [["Pb", "4i", 0.2933, 0, 0.8368], ["Ti", "2a", 0, 0, 0], ["Ti", "4h", 0, 0.2591, 0.5], ["O", "4i", 0.0874, 0, 0.3974], ["O", "4i", 0.4022, 0, 0.5365], ["O", "8j", 0.0905, 0.2273, 0.8908]], "relaxed_in": "r²SCAN+rVV10", "starting_structure": "a calculated one, made by putting other elements into a structure from the Materials Project or the Crystallography Open Database and relaxing it with the learned potential PET-OMat"}, "values": {"conductivity_W_per_m_K": null}, "ground_state": {"method": "r²SCAN+rVV10", "program": "dft", "energy_above_hull_meV_per_atom": 39, "magnetic_order": "none"}, "notes_on_the_results": {"notes": ["The conductivity isn't settled, since much of the heat would pass by tunnelling between modes, which this method overestimates in a crystal of weakly bound layers, chains or molecules.", "The solution itself came to 2.53 W/(m K), as a mean over directions. That and the figures below may be far off, and count as no values. The force constants were fitted to the forces in 108 randomly displaced supercells, with Born charges found by perturbation theory with r²SCAN.", "By direction, the solution came to 1.47 W/(m K) along a, 2.89 along b and 3.44 along c, and its principal values are 1.27, 2.89 and 3.44. The lowest lies 2° from the normal to b and c. The lowest isn't settled, since much of it is tunnelling between modes, which this method overestimates across weakly bound layers or chains.", "The heat capacity is 2.39 MJ/(m³ K). In displacements as large as classical thermal motion's, the cubic forces are 15% of the harmonic ones. The strongest bonds set that figure, which says little of a loosely held atom. Over all the modes, most of which carry little heat, the phonons' widths are on average 7.5% of their frequencies. Four-phonon collisions make 13% of the scattering of those that carry the heat.", "Half of the heat is carried by phonons below 52 cm⁻¹, and nine tenths below 256, in a spectrum that reaches 717. Half is carried by free paths of over 8.1 nm, in modes that hold 1.7% of the heat capacity. Half is carried by phonons that are faster than 2.3 km/s, and half by those that live longer than 4.7 ps. These medians follow whichever modes still carry the heat, so more scattering can raise them.", "By frequency, in steps of 50 cm⁻¹ from zero, the shares of the heat are 49, 18, 10, 7, 5, 4 and 2%, with 5% above 350. By branch, counted from the lowest at each wavevector, the first 6 carry 20, 27, 15, 1, 1 and 1%, and the other 33 together 33%.", "These are the 8 modes with the largest shares of the heat on this mesh of 810 wavevectors, each with its number of equivalent wavevectors, its frequency, speed and lifetime, and their joint share: branch 2 at q = (0, 1/9, 0), ×2, 18 cm⁻¹, 2.9 km/s, 51 ps, 2.3%; branch 2 at q = (1/5, 1/9, 0), ×4, 22 cm⁻¹, 2.8 km/s, 28 ps, 2.0%; branch 3 at q = (1/5, 1/9, 0), ×4, 38 cm⁻¹, 4.5 km/s, 10 ps, 1.9%; branch 1 at q = (0, 1/9, 0), ×2, 12 cm⁻¹, 2.0 km/s, 83 ps, 1.8%; branch 2 at q = (0, 0, 1/9), ×2, 23 cm⁻¹, 2.9 km/s, 32 ps, 1.7%; branch 1 at q = (1/5, 0, 0), ×2, 9 cm⁻¹, 1.9 km/s, 97 ps, 1.7%; branch 2 at q = (1/5, 0, −1/9), ×2, 20 cm⁻¹, 2.8 km/s, 31 ps, 1.5%; branch 3 at q = (0, 1/9, 0), ×2, 34 cm⁻¹, 4.8 km/s, 12 ps, 1.5%. The modes nearest Γ also stand for the longer waves that the mesh misses, so their shares, and those of the lowest frequencies, depend on the mesh.", "It would be 13% higher without four-phonon scattering, the same with one isotope of each element, and the same by relaxation times. Tunnelling between modes gives 28% of it, or 0.70 W/(m K), which is left out of the shares of the heat above. Our own correction for the longest sound waves, which phono3py's mesh samples poorly, gives 8% of the conductivity. In grains of 100 nm, whose walls scatter every phonon, it is 2.19 W/(m K), or 87% as much. Of the heat in those grains, tunnelling aside, half is carried below 60 cm⁻¹ and nine tenths below 276, and the lowest three branches carry 55%. Tunnelling isn't calculated again for the mean values without four-phonon scattering, with one isotope of each element and in grains, but is held at 0.70 W/(m K).", "By the fitted force constants, the lowest optical mode at Γ is 79 cm⁻¹, with 79% of its kinetic energy on Pb and 19% on Ti (19% on Ti2); and the lowest mode of the waves that double the cell, at q = (1, 0, 1/2), is 35 cm⁻¹, with 66% of its kinetic energy on Pb, 23% on O (16% on O3) and 11% on Ti (11% on Ti1). Under 40 cm⁻¹ the fit can be off by tens of cm⁻¹, and can hide a weak instability.", "At 300 K its phonons are strongly damped. Heat then also shifts their frequencies, which is left out, and can change the value by a third or more.", "A separate calculation of its harmonic spectrum, by frozen waves, found no imaginary mode at its own wavevectors."]}, "run_times": {"this_property": ["Drawing of randomly displaced supercells: 3 s on 4 vCPUs (Intel Xeon).", "r²SCAN+rVV10 single point, 112 runs: from 9 s (52 atoms, 2×2×2 k-mesh) to 48 s (65 atoms, 3×3×3 k-mesh) on 16 vCPUs, summing to 30 min.", "r²SCAN DFPT permittivity and Born charges with their ground state (13 atoms, 84 k-points, further k-points of its own for the field's response): 13 s on 16 vCPUs (AMD EPYC).", "phono3py and FourPhonon, phonon Boltzmann transport with three-phonon scattering and randomly sampled four-phonon processes, after a fit of force constants to given forces (13 atoms, 810 three-phonon q-points): 6.4 min on 16 vCPUs (Intel Xeon).", "Together these used 9.8 vCPU-hours."]}}